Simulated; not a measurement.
{"formula": "U2Fe12P7", "space_group": "P-6", "property": "orbital make-up of the electronic states", "method": {"name": "r²SCAN, with Löwdin's projections of the states", "program": "our DFT code", "known_error": "In our tests on 61 crystals, our DFT code and VASP agreed within 0.05 eV on a centre and 1 point on a share nine times in ten, but another choice of orbitals often changes a share by 10 to 60% of itself, and typically moves a centre by 0.1 eV, or by 0.3 for an early metal's d and 0.7 for a metal's p."}, "notes": ["Our DFT code projects the states on free atoms' orbitals, made orthogonal by Löwdin's method, and our own script averages over energy, so counts and shares are approximate.", "A shell's centre is the mean energy of the middle 80% of its filled states, over all its element's atoms, and its marks are the means around their 10% and 90% points. Its count includes its share of the bonds, so a formally empty shell has one too.", "Energies are from the Fermi level, and states are counted down to −12 eV, or −17 for U 6d and P 3p. A shell may have gaps between its marks, so its centre is a mean and needn't be a level. Weight in a distant band can pull a mark far out, and the centre too.", "In reality the 5f states of U are much changed by spin–orbit coupling and by correlation, which are left out, so their figures are only a rough guide.", "Densities of states are of both spins, and are converged to about 5%, except beside narrow peaks and in dips. Those at the Fermi level are averaged over about 0.1 eV, so beside a steep edge they take in its tail.", "The rest of the states lies in shells that aren't named, such as most elements' outer s, or in no orbital, as between the atoms. Most metals' empty p shells aren't projected on, so their neighbours' counts and shares take in part of that weight.", "The d shell of U is wide enough to take in part of the neighbours' states, so its weight in the filled states and at the Fermi level can be too high.", "The remaining notes are on the crystal's structure and ground state.", "r²SCAN puts the magnetic metals Cr, Fe and Co too low in energy beside many of their compounds, so one that has been made can seem unstable, most of all where that element is among its competing phases.", "A partly filled 5f shell has several states in r²SCAN, and a calculation can end in one that is up to 0.1 eV per atom above the lowest, with another gap and another ranking of the magnetic orders. In our tests, r²SCAN's volumes for metals with moments on uranium ran from 4% too small to 7% too large.", "DFT can miss strong correlation in the 5f bands of uranium, so the real states at the Fermi level may be quite different.", "r²SCAN can give a metal moments that are too large, or that the real one lacks, and can choose the wrong order."], "caution": "The crystal's structure or ground state is in some doubt; see the notes after the results.", "values": {"filled_shells": {"U 6d": {"electrons_per_atom": 3.2, "centre_eV": null, "lower_mark_eV": null, "upper_mark_eV": -1.0}, "U 5f": {"electrons_per_atom": 2.9, "centre_eV": -1.04, "lower_mark_eV": -3.3, "upper_mark_eV": -0.2}, "Fe 3d": {"electrons_per_atom": 6.9, "centre_eV": -2.35, "lower_mark_eV": -5.1, "upper_mark_eV": -0.7}, "P 3p": {"electrons_per_atom": 3.6, "centre_eV": -5.35, "lower_mark_eV": -7.2, "upper_mark_eV": -2.6}}, "states_at_the_fermi_level_per_eV_per_atom": 0.33, "mean_states_per_eV_per_atom_in_ranges_from_the_fermi_level": {"−1.5 to 0 eV": 1.09, "−0.3 to 0 eV": 0.48, "0 to 0.3 eV": 0.42, "0 to 1.5 eV": 1.1}, "shares_at_the_fermi_level_percent": {"Fe 3d": 60, "U 5f": 30, "P 3p": 3, "U 6d": 3, "the rest": 4}, "states_at_the_fermi_level_per_eV_per_atom_of_its_element": {"U 6d": 0.093, "U 5f": 1.04, "Fe 3d": 0.34, "P 3p": 0.031}}, "structure": {"cell": {"a": 8.986, "c": 3.639}, "sites": [["U", "1a", 0, 0, 0], ["U", "1d", "1/3", "2/3", 0.5], ["Fe", "3j", 0.0992, 0.4, 0], ["Fe", "3j", 0.3907, 0.2077, 0], ["Fe", "3k", 0.0496, 0.7735, 0.5], ["Fe", "3k", 0.5475, 0.1131, 0.5], ["P", "1e", "2/3", "1/3", 0], ["P", "3j", 0.0732, 0.6377, 0], ["P", "3k", 0.2667, 0.0439, 0.5]], "relaxed_in": "r²SCAN", "starting_structure": "a calculated one from the Materials Project"}, "ground_state": {"method": "r²SCAN", "program": "our DFT code", "energy_above_hull_meV_per_atom": 13, "magnetic_order": "ferrimagnetic", "kind_of_order_is_decided_in_this_method": false}, "notes_on_the_results": {"notes": ["Part of U 6d lies far down, among the s bands, which pull its lower mark down to −10.6 eV, and can pull its centre too, which comes out at −3.94 eV, so neither is given as a value.", "Within 1.5 eV of the Fermi level the density of states, per eV and atom and averaged over about 0.1 eV, is highest (1.56) at +0.55 eV. Within 1.5 eV of the Fermi level it is lowest (0.33) at the Fermi level.", "The remaining notes are on the crystal's structure and ground state.", "The ground state's moments on uranium are the spins alone, without the orbital moments that spin–orbit coupling brings. The real moments on uranium, and their order, may be quite different, and in many such metals they vanish.", "The magnetic order is undecided, since the lowest states are too close to rank with confidence."]}, "run_times": {"this_property": ["Our DFT code, r²SCAN single point with density of states, 2 runs (21 atoms, 1,458-point k-mesh for the density of states, spin-polarised): 5.0 min (250 k-points) and 8.3 min (735 k-points) on 16 vCPUs (AMD EPYC)."]}}